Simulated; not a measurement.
{"formula": "AgIrSbO6", "space_group": "P-31c", "property": "dielectric response", "method": {"name": "PBEsol+U (U = 2.5 eV on Ir) perturbation theory, at 0 K", "program": "dft", "known_error": "In our tests of PBEsol on magnetic insulators, nearly all with a U, the electronic permittivity was typically 17% above the measured one (17 crystals, whose mean errors ran from 5 to 40%), and the static one typically 15% off, mostly too high, and at worst by about 43% (19, many measured at room temperature), but no tested crystal had a moment on a 4d or 5d metal."}, "notes": ["HSE06, or a U, can also open a gap in a crystal that is really a metal, and an insulator's response then doesn't apply to it.", "The remaining notes are on the crystal's structure and ground state.", "A non-collinear magnetic order, of which none was calculated, may be lower.", "Without a U, r²SCAN can turn an insulating oxide or halide with moments into a metal.", "The magnetic orders were compared without spin–orbit coupling, which is strong on Ir, and can change which is lowest.", "r²SCAN can give a metal moments that are too large, or that the real one lacks, and can choose the wrong order."], "caution": "Some of these results are doubtful; see the notes after them.", "structure": {"cell": {"a": 5.246, "c": 9.572}, "sites": [["Ag", "2b", 0, 0, 0], ["Ir", "2c", "1/3", "2/3", 0.25], ["Sb", "2d", "2/3", "1/3", 0.25], ["O", "12i", 0.0092, 0.3754, 0.1381]], "relaxed_in": "r²SCAN", "starting_structure": "a calculated one from the Alexandria database"}, "values": {"static_permittivity": null, "electronic_permittivity": null, "ionic_permittivity": null, "refractive_index": null, "principal_refractive_indices": null, "birefringence": null, "reflectance_below_the_gap": null, "electronic_polarisability_Å3_per_formula_unit": null, "static_permittivity_tensor": null, "electronic_permittivity_tensor": null, "born_charges_e": null, "infrared_active_frequencies_cm-1": null, "permittivity_that_each_adds": null, "other_optical_frequencies_cm-1": null, "highest_polar_longitudinal_frequency_cm-1": null}, "ground_state": {"method": "r²SCAN", "program": "dft", "energy_above_hull_meV_per_atom": 74, "magnetic_order": "antiferromagnetic"}, "notes_on_the_results": {"notes": ["No permittivity is given. In r²SCAN the gap is under 0.3 eV, so the crystal was relaxed again in PBEsol+U, with a U of 2.5 eV on Ir. These results are for that crystal, and the structure that is given is the one from which it began. The new cell is 3.2% smaller. In PBEsol+U the crystal has no gap, so it screens a steady field completely.", "The crystal has no gap in r²SCAN, and a separate run found one of 0.35 eV in HSE06. That gap is without spin–orbit coupling, which could narrow or close it.", "The remaining notes are on the crystal's structure and ground state.", "In its magnetic order, a distortion strains the crystal by up to 0.3% and shifts atoms by up to 0.02 Å, which is averaged out in the structure that is given."]}, "run_times": {"this_property": ["PBEsol+U single point, 4 runs (36 atoms, 24 k-points, spin-polarised): 30 to 83 s each on 4 vCPUs (Intel Xeon), summing to 3.4 min.", "PBEsol+U single point (36 atoms, 192 k-points, spin-polarised): 33 s on 16 vCPUs (AMD EPYC).", "PBEsol+U search for the lowest filling of the orbitals (36 atoms, 6 k-points, spin-polarised, light settings): 87 s on 4 vCPUs (Intel Xeon).", "PBEsol+U relaxation (36 atoms, 90 k-points, spin-polarised, 8 steps): 57 s on 16 vCPUs (AMD EPYC).", "PBEsol+U single point with band energies (36 atoms, 192 k-points, bands at 174 k-points, spin-polarised): 82 s on 16 vCPUs (AMD EPYC).", "Together these used 65 vCPU-minutes."]}}